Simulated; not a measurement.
{"formula": "Ba3Co2O8", "space_group": "R-3m", "property": "band gap under pressure", "method": {"name": "r²SCAN+U (U = 2.3 eV on Co), from cells of slightly less and more volume with the shape and atoms relaxed, at 0 K", "program": "dft", "known_error": "In our tests of r²SCAN on nine mostly stiff crystals without moments, the gap's dE/d ln V was on average 1.0 eV from the measured one and its dE/dP 7 meV per GPa, though a soft crystal's error per GPa can be many times that."}, "notes": ["The remaining notes are on the crystal's structure and ground state.", "In a compound of low-spin Fe, Co or Ni without moments, the gap in r²SCAN+U can be too wide as well as too narrow."], "caution": "Some of these results are doubtful; see the notes after them.", "structure": {"cell": {"a": 5.666, "c": 21.543}, "sites": [["Ba", "3a", 0, 0, 0], ["Ba", "6c", 0, 0, 0.2086], ["Co", "6c", 0, 0, 0.4075], ["O", "6c", 0, 0, 0.3301], ["O", "18h", 0.1616, 0.8384, 0.5655]], "relaxed_in": "r²SCAN+U (U = 2.3 eV on Co)", "starting_structure": "a calculated one from the Alexandria database"}, "values": {"gap_slope_with_pressure_meV_per_GPa": -5.4, "gap_slope_with_log_volume_eV": 0.42, "least_direct_gap_slope_with_log_volume_eV": 0.44, "hydrostatic_bulk_modulus_GPa": 77.7}, "ground_state": {"method": "r²SCAN+U", "program": "dft", "energy_above_hull_meV_per_atom": 132, "band_gap_eV": 1.33, "magnetic_order": "none"}, "notes_on_the_results": {"notes": ["With 2% less and more volume (steps of 0.02 in ln V), and the shape and atoms relaxed, the pressure changes by +1.64 and −1.47 GPa, which is a bulk modulus of 77.7 GPa. Each 1% of volume changes a by 0.35% and c by 0.29%.", "The r²SCAN+U gap changes by −8 meV when squeezed and by +8 meV when stretched, so dE/d ln V is 0.42 eV and dE/dP is −5.4 meV per GPa.", "The least direct gap changes by −9 meV when squeezed and by +8 meV when stretched, so its dE/d ln V is 0.44 eV and its dE/dP is −5.7 meV per GPa.", "A slope of under 1 eV in the volume is within the method's error, so even its sign is unsure."]}, "run_times": {"this_property": ["r²SCAN+U relaxation in a fixed cell, 5 runs (13 atoms, 196 k-points): from 8 s (1 step) to 18 s (5 steps) on 16 vCPUs, summing to 55 s.", "r²SCAN+U single point with band energies, 3 runs (13 atoms, 196 k-points, bands at 30 k-points): 21 to 22 s each on 4 vCPUs (Intel Xeon), summing to 65 s.", "Together these used 19 vCPU-minutes."]}}